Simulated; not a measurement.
{"formula": "YPt3Zn2", "space_group": "P6/mmm", "property": "relaxed structure and formation energy", "method": {"name": "r²SCAN", "program": "our DFT code", "known_error": "On alloys and other crystals with few anions or none in our tests, it missed measured formation enthalpies by 0.05 eV per atom and volumes by 1.5% on average. Its competing phases and elements may have used any of our builds. Put on one zero, their energies agreed within 0.13 meV per atom in nine of ten, but about one magnetic run in fifty ended in another state."}, "notes": ["A learned potential took the relaxation's first steps, and DFT finished it. No distortion of lower symmetry was looked for, except any that an order of spins or orbitals brings, so the crystal may be unstable against one.", "The values with spin–orbit coupling rest on a further run, with no atom moved. All the others leave it out. In our tests on six compounds, our DFT code and VASP differed by 0.01 eV per atom on average in the coupling's effect on the formation energy.", "The hull is built from a list of measured and predicted phases of these elements, in the same method. Most of those were relaxed by a learned potential and then loosely by DFT, which in a few left the potential's cell as it was.", "In our tests the cohesive energies of 22 transition metals missed by 0.4 eV per atom on average, and a compound carries its elements' errors in proportion.", "The states at the Fermi level are averaged over about 0.1 eV.", "The formation energy is relative to hcp Y (ferromagnetic in r²SCAN, unlike the real metal; the moments lower that metal by about 40 meV per Y atom), fcc Pt and hcp Zn."], "values": {"formation_energy_eV_per_atom": -0.863, "energy_above_hull_meV_per_atom": 54, "cohesive_energy_eV_per_atom": 4.88, "band_gap_eV": 0.0, "states_at_fermi_level_per_eV_per_atom": 0.43, "unenhanced_sommerfeld_coefficient_mJ_per_K2_per_mol_of_atoms": 1.02, "density_g_per_cm3": 12.87, "volume_Å3_per_atom": 17.31, "magnetic_order": "none", "formation_energy_with_spin_orbit_eV_per_atom": -0.844, "band_gap_with_spin_orbit_eV": 0.0, "states_at_fermi_level_with_spin_orbit_per_eV_per_atom": 0.43, "dimensions_of_bonding": 3, "is_polar": false, "nearest_neighbours_Å": {"Pt–Zn": 2.54, "Y–Zn": 3.17}, "neighbours": {"Y": "6 Zn at 3.17 Å, 12 Pt at 3.39 Å and 2 Y at 3.98 Å", "Pt": "4 Zn at 2.54 Å, 4 Pt at 2.75 Å and 4 Y at 3.39 Å [icosahedron]", "Zn": "6 Pt at 2.54 Å, 3 Zn at 3.17 Å and 3 Y at 3.17 Å"}, "lowest_mixture_of_other_formulas": [{"formula": "Y2Pt4Zn3", "space_group": "Cmce", "share_of_atoms": 0.375, "formation_energy_eV_per_atom": -0.977, "structure_is_from": "OQMD"}, {"formula": "Y6Pt13Zn4", "space_group": "Im-3m", "share_of_atoms": 0.319, "formation_energy_eV_per_atom": -1.118, "structure_is_by_analogy": true}, {"formula": "PtZn", "space_group": "P4/mmm", "share_of_atoms": 0.306, "formation_energy_eV_per_atom": -0.632, "structure_is_from": "the Materials Project"}], "energy_above_that_mixture_meV_per_atom": 54}, "structure": {"cell": {"a": 5.49, "c": 3.979}, "sites": [["Y", "1a", 0, 0, 0], ["Pt", "3g", 0.5, 0, 0.5], ["Zn", "2c", "1/3", "2/3", 0]], "relaxed_in": "r²SCAN", "before_relaxation": {"source": "a calculated one from the Open Quantum Materials Database", "space_group": "P6/mmm", "cell": {"a": 5.51, "c": 4.045}, "sites": [["Y", "1a", 0, 0, 0], ["Pt", "3g", 0.5, 0, 0.5], ["Zn", "2c", "1/3", "2/3", 0]]}}, "notes_on_the_results": {"notes": ["Another structure of this formula, one built by analogy with a form of YPt₃Al₂, in space group P6_3/mmc, lies 39 meV per atom below the crystal. That structure has a formation energy of −0.902 eV per atom and 16.9 Å³ per atom, and is listed with 12 atoms in its primitive cell. On its own mesh of k-points, that structure's gap is zero in r²SCAN.", "No lower state came from starting with parallel spins."]}, "run_times": {"relaxation_and_ground_state": ["The learned potential PET-MAD, first guess at the structure, which DFT may not use (6 atoms): 11 s on 4 vCPUs (AMD EPYC).", "Our DFT code, r²SCAN single point, 5 runs (6 atoms): from 8 s (441 k-points, spin-polarised, light settings) to 20 s (1,053 k-points) on 4 vCPUs, summing to 61 s.", "Our DFT code, r²SCAN relaxation (6 atoms, 490 k-points, 5 steps): 12 s on 4 vCPUs (AMD EPYC).", "Our DFT code, r²SCAN single point with band energies (6 atoms, 490 k-points, bands at 185 k-points): 16 s on 4 vCPUs (Intel Xeon).", "Our DFT code, r²SCAN single point with density of states (6 atoms, 216 k-points, 1,728-point k-mesh for the density of states): 10 s on 4 vCPUs (AMD EPYC).", "Our DFT code, r²SCAN+SOC single point with density of states (6 atoms, 216 k-points, 1,728-point k-mesh for the density of states): 12 s on 16 vCPUs (AMD EPYC).", "Together these used 11 vCPU-minutes."]}}